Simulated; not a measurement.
{"formula": "FeBr2F2", "space_group": "Cmmm", "property": "Bader charges", "method": {"name": "r²SCAN+U+rVV10 (U = 2.5 eV on Fe), with Bader's analysis of the density", "program": "our DFT code", "known_error": "In our tests on over 100 crystals, our DFT code's and VASP's mean charges of an element differed by 0.01 e in the median, and by about 0.3 e at most, in perchlorates, where our DFT code's match a calculation with all the electrons."}, "notes": ["A Bader charge is not an oxidation state: in a salt it's usually smaller, and in an alloy it also counts how the atoms share the space.", "Our own script averages the atoms' charges, and gives any maximum of the density on a bond between two like atoms of a non-metal or metalloid to those atoms.", "Electrons between the atoms, as in an electride, count as an atom's unless the density has a maximum there.", "The remaining notes are on the crystal's structure and ground state.", "r²SCAN+U+rVV10 can choose the wrong magnetic order, or give one to a crystal that really has none."], "caution": "The crystal's structure or ground state is in some doubt; see the notes after the results.", "structure": {"cell": {"a": 7.756, "b": 8.761, "c": 2.936}, "sites": [["Fe", "2a", 0, 0, 0], ["Br", "4i", 0, 0.2909, 0], ["F", "4h", 0.1644, 0, 0.5]], "relaxed_in": "r²SCAN+U+rVV10 (U = 2.5 eV on Fe)", "starting_structure": "a calculated one, made by putting other elements into a structure from the Materials Project or the Crystallography Open Database and relaxing it with the learned potential PET-OMat"}, "values": {"mean_charges_e": {"Fe": 1.91, "Br": -0.22, "F": -0.73}, "mean_basin_volumes_Å3": {"Fe": 8.3, "Br": 31.5, "F": 14.2}}, "ground_state": {"method": "r²SCAN+U+rVV10", "program": "our DFT code", "energy_above_hull_meV_per_atom": 140, "magnetic_order": "antiferromagnetic"}, "notes_on_the_results": {"notes": ["The remaining notes are on the crystal's structure and ground state.", "The crystal comes out as a metal with its U, which suits insulators: a U favours moments, and an order of charges or orbitals that would open a gap can be missed."]}, "run_times": {"this_property": ["Our DFT code, r²SCAN+U+rVV10 single point with Bader charges (10 atoms, 576 k-points, spin-polarised): 56 s on 16 vCPUs (AMD EPYC)."]}}